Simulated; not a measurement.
{"formula": "MgB2S4O16", "space_group": "C2/c", "property": "relaxed structure and formation energy", "method": {"name": "r²SCAN", "program": "dft", "known_error": "On oxides and halides in our tests, it missed measured formation enthalpies by 0.07 eV per atom and volumes by 1% on average. Its competing phases and elements may have used one too. Put on one zero, their energies agreed within 0.13 meV per atom in nine of ten, but about one magnetic run in fifty ended in another state."}, "notes": ["The hull is built from a list of measured and predicted phases of these elements, in the same method. Most of those were relaxed by a learned potential and then loosely by DFT, which in a few left the potential's cell as it was.", "A label such as S1 counts that element's sites, in the structure's order.", "Our list of phases has no other structure of this formula, so none was compared.", "The gap in r²SCAN is typically 20 to 30% too narrow, by our tests."], "structure": {"cell": {"a": 17.484, "b": 5.355, "c": 14.377, "beta": 126.06}, "sites": [["Mg", "4e", 0, 0.0916, 0.25], ["B", "8f", 0.2321, 0.2264, 0.1254], ["S", "8f", 0.1312, 0.0764, 0.6657], ["S", "8f", 0.1347, 0.4165, 0.906], ["O", "8f", 0.0778, 0.291, 0.6038], ["O", "8f", 0.0793, 0.3606, 0.3728], ["O", "8f", 0.0839, 0.1844, 0.8684], ["O", "8f", 0.0919, 0.0897, 0.2071], ["O", "8f", 0.1503, 0.0761, 0.0912], ["O", "8f", 0.1955, 0.4442, 0.8626], ["O", "8f", 0.2048, 0.4193, 0.0368], ["O", "8f", 0.2334, 0.1432, 0.7682]], "relaxed_in": "r²SCAN", "before_relaxation": {"source": "a calculated one from the Open Quantum Materials Database", "space_group": "C2/c", "cell": {"a": 17.304, "b": 5.235, "c": 14.181, "beta": 126.78}, "sites": [["Mg", "4e", 0, 0.0771, 0.25], ["B", "8f", 0.2327, 0.2145, 0.1269], ["S", "8f", 0.1256, 0.0902, 0.6581], ["S", "8f", 0.1367, 0.4356, 0.9099], ["O", "8f", 0.0673, 0.3037, 0.5908], ["O", "8f", 0.0821, 0.3336, 0.3808], ["O", "8f", 0.083, 0.2013, 0.8682], ["O", "8f", 0.0907, 0.0809, 0.2055], ["O", "8f", 0.1456, 0.0699, 0.0839], ["O", "8f", 0.1965, 0.4681, 0.8639], ["O", "8f", 0.2108, 0.4268, 0.0442], ["O", "8f", 0.2303, 0.1718, 0.7601]]}}, "values": {"formation_energy_eV_per_atom": -1.766, "energy_above_hull_meV_per_atom": 0, "cohesive_energy_eV_per_atom": 4.87, "band_gap_eV": 7.23, "gap_is_direct": true, "least_direct_gap_eV": 7.23, "density_g_per_cm3": 2.63, "volume_Å3_per_atom": 11.83, "magnetic_order": "none", "dimensions_of_bonding": 3, "is_polar": false, "nearest_neighbours_Å": {"S–O": 1.42, "B–O": 1.45, "Mg–O": 2.03}, "neighbours": {"Mg": "6 O (2 at 2.03, 2 at 2.06 and 2 at 2.07 Å) [MgO₆ octahedron, angles 87 to 93°]", "B": "4 O (2 at 1.45, 1 at 1.48 and 1 at 1.49 Å)", "S1 and S2": "4 O at 1.42 to 1.55 Å", "O1": "1 S at 1.42 Å", "O2, O3 and O4": "1 S at 1.43 to 1.45 Å and 1 Mg at 2.03 to 2.07 Å", "O5, O6, O7 and O8": "1 B at 1.45 to 1.49 Å and 1 S at 1.52 to 1.55 Å (B–O–S 129 to 132°)"}, "lowest_mixture_of_other_formulas": [{"formula": "B2S2O9", "space_group": "C2", "share_of_atoms": 0.565, "formation_energy_eV_per_atom": -1.733, "structure_is_from": "the Materials Project"}, {"formula": "MgS2O7", "space_group": "P-1", "share_of_atoms": 0.435, "formation_energy_eV_per_atom": -1.793, "structure_is_from": "the Materials Project"}], "energy_above_that_mixture_meV_per_atom": -7}, "notes_on_the_results": {"notes": ["DFT reaches this structure both by itself and after a learned potential has taken the relaxation's first steps. No distortion of lower symmetry was looked for, except any that an order of spins or orbitals brings, so the crystal may be unstable against one.", "Through its 6 O, Mg shares corners with 6 S. Through its 4 O, B shares corners with 4 S. Through its 4 O, S1 shares corners with 1 Mg and 2 B. Through its 4 O, S2 shares corners with 2 Mg and 2 B.", "The formation energy is relative to hcp Mg, α-rhombohedral B, orthorhombic S₈ and O₂ molecules.", "The relaxed crystal is itself among the listed phases, one from OQMD.", "No moments survive from a start with parallel spins.", "The band gap is direct, at Γ. The valence bands are as high at a point near k = (0.83, 0, −0.25), to within 0.01 eV. Here k is in the reciprocal axes of the conventional cell."]}, "run_times": {"relaxation_and_ground_state": ["The learned potential PET-MAD, first guess at the structure, which DFT may not use (46 atoms): 22 s on 4 vCPUs (AMD EPYC).", "r²SCAN single point, 3 runs (46 atoms): from 11 s (20 k-points, spin-polarised) to 24 s (108 k-points) on 16 vCPUs (AMD EPYC), summing to 49 s.", "r²SCAN relaxation, 2 runs (46 atoms, 6 steps): 16 s (20 k-points) and 17 s (24 k-points) on 16 vCPUs (AMD EPYC).", "r²SCAN single point with band energies, 2 runs (46 atoms, 20 k-points): 21 s (bands at 16 k-points) and 26 s (bands at 61 k-points) on 16 vCPUs (AMD EPYC).", "Together these used 36 vCPU-minutes."]}}